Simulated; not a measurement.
{"formula": "CaLaPd4In2", "space_group": "P-6m2", "property": "relaxed structure and formation energy", "method": {"name": "r²SCAN", "program": "dft", "known_error": "On alloys and other crystals with few anions or none in our tests, it missed measured formation enthalpies by 0.05 eV per atom and volumes by 1.5% on average. Its competing phases and elements may have used any of our builds. Put on one zero, their energies agreed within 0.13 meV per atom in nine of ten, but about one magnetic run in fifty ended in another state."}, "notes": ["A learned potential took the relaxation's first steps, and DFT finished it. No distortion of lower symmetry was looked for, except any that an order of spins or orbitals brings, so the crystal may be unstable against one.", "The hull is built from a list of measured and predicted phases of these elements, in the same method. Most of those were relaxed by a learned potential and then loosely by DFT, which in a few left the potential's cell as it was.", "In our tests the cohesive energies of 22 transition metals missed by 0.4 eV per atom on average, and a compound carries its elements' errors in proportion.", "The states at the Fermi level are averaged over about 0.1 eV.", "A label such as Pd1 counts that element's sites, in the structure's order.", "Our list of phases has no other structure of this formula, so none was compared."], "values": {"formation_energy_eV_per_atom": -0.784, "energy_above_hull_meV_per_atom": 14, "cohesive_energy_eV_per_atom": 4.19, "band_gap_eV": 0.0, "states_at_fermi_level_per_eV_per_atom": 0.51, "unenhanced_sommerfeld_coefficient_mJ_per_K2_per_mol_of_atoms": 1.2, "density_g_per_cm3": 8.1, "volume_Å3_per_atom": 21.37, "magnetic_order": "none", "dimensions_of_bonding": 3, "is_polar": false, "nearest_neighbours_Å": {"Pd–In": 2.75, "Ca–Pd": 3.0, "La–Pd": 3.04}, "neighbours": {"Ca": "8 Pd (2 at 3.00 and 6 at 3.10 Å) and 6 In at 3.46 Å", "La": "8 Pd (2 at 3.04 and 6 at 3.12 Å) and 6 In at 3.60 Å", "Pd1": "3 In at 2.79 Å, 1 Ca at 3.00 Å, 4 Pd (3 at 3.03 and 1 at 3.22 Å) and 3 La at 3.12 Å", "Pd2": "3 In at 2.75 Å, 4 Pd (3 at 3.03 and 1 at 3.14 Å), 1 La at 3.04 Å and 3 Ca at 3.10 Å", "In": "6 Pd (3 at 2.75 and 3 at 2.79 Å), 3 Ca at 3.46 Å and 3 La at 3.60 Å"}, "lowest_mixture_of_other_formulas": [{"formula": "CaPdIn", "space_group": "Pnma", "share_of_atoms": 0.375, "formation_energy_eV_per_atom": -0.771, "structure_is_from": "the Materials Project"}, {"formula": "LaPd3In2", "space_group": "Pnma", "share_of_atoms": 0.321, "formation_energy_eV_per_atom": -0.795, "structure_is_by_analogy": true}, {"formula": "La4Pd12In", "space_group": "Im-3m", "share_of_atoms": 0.304, "formation_energy_eV_per_atom": -0.834, "structure_is_from": "Alexandria"}], "energy_above_that_mixture_meV_per_atom": 14}, "structure": {"cell": {"a": 4.627, "c": 9.221}, "sites": [["Ca", "1a", 0, 0, 0], ["La", "1d", "1/3", "2/3", 0.5], ["Pd", "2g", 0, 0, 0.3253], ["Pd", "2h", "1/3", "2/3", 0.1702], ["In", "2i", "2/3", "1/3", 0.2389]], "relaxed_in": "r²SCAN", "before_relaxation": {"source": "a calculated one from the Open Quantum Materials Database", "space_group": "P-6m2", "cell": {"a": 4.653, "c": 9.146}, "sites": [["Ca", "1a", 0, 0, 0], ["La", "1d", "1/3", "2/3", 0.5], ["Pd", "2g", 0, 0, 0.3288], ["Pd", "2h", "1/3", "2/3", 0.1681], ["In", "2i", "2/3", "1/3", 0.2397]]}}, "notes_on_the_results": {"notes": ["The formation energy is relative to fcc Ca, double hcp La, fcc Pd (ferromagnetic in r²SCAN, unlike the real metal; the moments lower that metal by about 10 meV per Pd atom) and tetragonal In.", "No lower state came from starting with parallel spins."]}, "run_times": {"relaxation_and_ground_state": ["The learned potential PET-MAD, first guess at the structure, which DFT may not use (8 atoms): 13 s on 4 vCPUs (AMD EPYC).", "r²SCAN single point, 5 runs (8 atoms): from 12 s (256 k-points, light settings) to 16 s (726 k-points) on 4 vCPUs (AMD EPYC), summing to 71 s.", "r²SCAN relaxation (8 atoms, 256 k-points, 5 steps): 22 s on 4 vCPUs (AMD EPYC).", "r²SCAN single point with band energies (8 atoms, 405 k-points, bands at 114 k-points): 34 s on 4 vCPUs (AMD EPYC).", "Together these used 9.3 vCPU-minutes."]}}